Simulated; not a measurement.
{"formula": "La4NiSb", "space_group": "P2_1/m", "property": "orbital make-up of the electronic states", "method": {"name": "r²SCAN, with Löwdin's projections of the states", "program": "our DFT code", "known_error": "In our tests on 61 crystals, our DFT code and VASP agreed within 0.05 eV on a centre and 1 point on a share nine times in ten, but another choice of orbitals often changes a share by 10 to 60% of itself, and typically moves a centre by 0.1 eV, or by 0.3 for an early metal's d and 0.7 for a metal's p."}, "notes": ["Our DFT code projects the states on free atoms' orbitals, made orthogonal by Löwdin's method, and our own script averages over energy, so counts and shares are approximate.", "A shell's centre is the mean energy of the middle 80% of its filled states, over all its element's atoms, and its marks are the means around their 10% and 90% points. Its count includes its share of the bonds, so a formally empty shell has one too.", "Energies are from the Fermi level, and states are counted down to −12 eV, or −17 for La 5d, Sb 5s and Sb 5p. A shell may have gaps between its marks, so its centre is a mean and needn't be a level. Weight in a distant band can pull a mark far out, and the centre too.", "Densities of states are of both spins, and are converged to about 5%, except beside narrow peaks and in dips. Those at the Fermi level are averaged over about 0.1 eV, so beside a steep edge they take in its tail.", "The rest of the states lies in shells that aren't named, such as most elements' outer s, or in no orbital, as between the atoms. Most metals' empty p shells aren't projected on, so their neighbours' counts and shares take in part of that weight.", "The d shell of La is wide enough to take in part of the neighbours' states, so its weight in the filled states and at the Fermi level can be too high.", "The f shell of La is empty in the free atom, so its count is mixed in from other states, and its weight in the filled states and at the Fermi level depends much on the projection.", "These states are calculated without spin–orbit coupling, which would split Sb 5p."], "caution": "The crystal's structure or ground state is in some doubt; see the notes after the results.", "structure": {"cell": {"a": 6.594, "b": 7.091, "c": 8.266, "beta": 93.88}, "sites": [["La", "2e", 0.0669, 0.25, 0.0766], ["La", "2e", 0.8518, 0.25, 0.6173], ["La", "4f", 0.4021, 0.5013, 0.7884], ["Ni", "2e", 0.6627, 0.25, 0.9367], ["Sb", "2e", 0.2957, 0.25, 0.4475]], "relaxed_in": "r²SCAN", "starting_structure": "a calculated one from the Alexandria database"}, "values": {"filled_shells": {"La 5d": {"electrons_per_atom": 2.2, "centre_eV": -1.6, "lower_mark_eV": -3.6, "upper_mark_eV": -0.3}, "La 4f": {"electrons_per_atom": 0.1, "centre_eV": -1.42, "lower_mark_eV": -2.8, "upper_mark_eV": -0.2}, "Ni 3d": {"electrons_per_atom": 8.8, "centre_eV": -2.25, "lower_mark_eV": -2.6, "upper_mark_eV": -1.8}, "Sb 5s": {"electrons_per_atom": 1.5, "centre_eV": -9.35, "lower_mark_eV": -9.5, "upper_mark_eV": -8.8}, "Sb 5p": {"electrons_per_atom": 3.7, "centre_eV": -2.65, "lower_mark_eV": -3.4, "upper_mark_eV": -1.5}}, "states_at_the_fermi_level_per_eV_per_atom": 0.77, "mean_states_per_eV_per_atom_in_ranges_from_the_fermi_level": {"−1.5 to 0 eV": 0.78, "−0.3 to 0 eV": 0.68, "0 to 0.3 eV": 1.06, "0 to 1.5 eV": 1.57}, "shares_at_the_fermi_level_percent": {"La 5d": 74, "La 4f": 7, "Ni 3d": 4, "Sb 5p": 2, "the rest": 12}, "states_at_the_fermi_level_per_eV_per_atom_of_its_element": {"La 5d": 0.85, "La 4f": 0.085, "Ni 3d": 0.2, "Sb 5s": 0.015, "Sb 5p": 0.1}}, "ground_state": {"method": "r²SCAN", "program": "our DFT code", "energy_above_hull_meV_per_atom": 70, "magnetic_order": "antiferromagnetic"}, "notes_on_the_results": {"notes": ["Within 1.5 eV of the Fermi level the density of states, per eV and atom and averaged over about 0.1 eV, is highest (4.53) at the upper end of that range. Within 1.5 eV of the Fermi level it is lowest (0.056) at the lower end of that range.", "The remaining notes are on the crystal's structure and ground state.", "DFT often gives a metal weak moments that the real one lacks, so this one's may not be real."]}, "run_times": {"this_property": ["Our DFT code, r²SCAN single point with density of states, 2 runs (12 atoms, 150 k-points, 800-point k-mesh for the density of states, spin-polarised): 8.3 to 25 min each on 16 vCPUs."]}}